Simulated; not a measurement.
{"material": "amorphous Si₅₃Ge₃₂Ca₁₅ oxide", "family": "silicate glasses and oxynitrides", "design": {"base": "Si", "second": "Ge", "second_percent": 32, "third": "Ca", "third_percent": 15, "fourth": null, "fourth_percent": 0, "nitrogen": 0}, "nominal_atomic_percent": {"Ca": 5.26, "Ge": 11.23, "O": 64.91, "Si": 18.6}, "method": "One cell of this glass, which learned potentials quenched from the melt and DFT then relaxed. One cell's values scatter about the glass's. Springs kept the hot anions from pairing. So fast a quench leaves more disorder than a real glass has, and the composition may really crystallise or unmix. VASP then calculated the cells in r²SCAN+rVV10 at one k-point, without spin. A cell counts as relaxed if no force is over 0.15 eV/Å. A learned potential proposes how the ions follow a strain or a field, and directions in which it slides are pinned. That can leave one cell's modulus a fifth too high. The moduli are Voigt's averages, an upper bound. Neighbours are counted within 1.32 times the cation's usual distance to its three nearest anions, and their means are over the cations. The mean bond length averages each kind of bond's median. The formation energy is from the elements' crystals and molecules, whose runs had their own cutoff and k-meshes, with no correction. The electrons' responses are plain r²SCAN's. The spectrum is of independent electrons on a finer mesh, with the empty bands raised by HSE06's shift. Tauc's line is fitted where α is 30,000 to 200,000 per cm, and no gap is given where it ends well below the cells' lowest transitions. The index is at 633 nm, from ε∞ in a finite field, with that spectrum's dispersion.", "check_against_measurements": {"summary": "Against measurements on dense films and bulk glasses of oxides and oxynitrides, this method's mean error, and its root-mean-square error in a change, were: density 1% low and 5% (45 cases); Young's modulus 18% low and 21% (29 cases); index 1% high and 3% (34 cases); dielectric constant κ 3% low and 37% (76 cases); Tauc gap 13% low and 23% (31 cases, and 1 with no value). Over amorphous materials of all sorts, they were 1% high and 2% for 50 bond lengths, and 1% high and 13% for 53 coordination numbers. No formation energy or thermal conductivity was compared.", "properties": {"density": {"bar": "met", "least_change_taken_as_resolved": "12%"}, "Young's modulus": {"bar": "missed, with an error in a change of 21% (23% among films), against a bar of 11% and 64% for predicting no change", "least_change_taken_as_resolved": "26%"}, "refractive index": {"bar": "missed, with an error in a change of 4.1% among films, against a bar of 3.5% and 19% for predicting no change", "least_change_taken_as_resolved": "7%"}, "dielectric constant κ": {"bar": "missed, with an error in a change of 37% (45% among films), against a bar of 15% and 90% for predicting no change", "least_change_taken_as_resolved": "57%"}, "Tauc gap": {"bar": "missed, with an error in a change of 23%, against a bar of 9% and 39% for predicting no change", "least_change_taken_as_resolved": "26%"}, "mean bond length": {"bar": "missed, with an error in a change of 2.7% among films, against a bar of 2% and 22% for predicting no change", "least_change_taken_as_resolved": "4%"}, "mean coordination number": {"bar": "missed, with an error in a change of 13% (15% among films), against a bar of 10% and 69% for predicting no change", "least_change_taken_as_resolved": "17%"}}}, "atoms_in_the_cell": {"Ca": 5, "Ge": 11, "O": 65, "Si": 19}, "density_g_per_cm3": 2.945, "youngs_modulus_gpa": 55.889, "mean_coordination": 4.314, "mean_bond_length_angstrom": 1.812, "formation_energy_ev_per_atom": -2.598, "static_dielectric_constant": 6.078, "refractive_index": 1.58, "tauc_gap_ev": 5.313, "bulk_modulus_gpa": 43.319, "shear_modulus_gpa": 21.747, "electronic_dielectric_constant": 2.459, "hse06_gap_between_levels_at_gamma_ev": 4.686, "failures": [], "structure_from_the_learned_potential": {"cubic_cell_side_angstrom": 11.4, "positions_angstrom": {"Ca": [[8.042, 1.41, 6.219], [6.625, 8.616, 5.828], [1.784, 3.698, 0.065], [5.39, 3.138, 9.988], [10.957, 1.482, 2.607]], "Ge": [[10.084, 4.486, 0.864], [7.015, 5.809, 11.162], [3.288, 9.105, 7.746], [11.334, 7.339, 8.034], [0.887, 9.299, 5.745], [9.094, 6.913, 2.425], [2.44, 0.551, 9.305], [5.64, 3.188, 4.351], [5.282, 8.489, 0.466], [9.666, 4.947, 6.936], [9.064, 3.508, 9.63]], "O": [[6.656, 7.432, 0.569], [7.574, 7.438, 7.346], [2.814, 9.304, 2.676], [10.977, 4.161, 6.135], [1.523, 1.869, 1.316], [9.519, 8.482, 8.793], [3.272, 7.638, 8.697], [0.64, 8.959, 4.083], [1.686, 6.822, 2.901], [2.478, 0.058, 10.953], [6.362, 4.793, 1.16], [8.853, 3.714, 7.877], [4.716, 3.623, 5.748], [10.112, 6.098, 8.126], [0.465, 8.4, 9.353], [4.791, 3.456, 2.858], [0.56, 10.99, 5.957], [0.894, 4.405, 3.813], [10.712, 10.845, 9.146], [0.457, 8.657, 1.536], [10.491, 6.253, 3.266], [10.459, 1.281, 7.242], [5.27, 9.537, 1.841], [6.169, 1.562, 4.585], [0.358, 5.096, 1.315], [6.175, 2.273, 7.878], [4.947, 9.524, 10.481], [8.935, 5.881, 0.957], [3.736, 1.598, 8.694], [0.947, 1.511, 9.108], [2.438, 10.486, 8.37], [7.194, 9.124, 9.335], [2.713, 5.548, 10.082], [5.798, 11.393, 8.882], [6.095, 6.135, 5.313], [3.671, 0.282, 1.835], [9.655, 1.827, 9.652], [4.597, 10.866, 4.047], [4.576, 0.527, 6.455], [1.27, 6.171, 7.86], [4.877, 6.104, 2.969], [8.741, 5.576, 5.646], [0.606, 2.038, 5.021], [10.402, 4.275, 10.525], [7.198, 3.988, 4.306], [3.684, 5.121, 7.711], [7.76, 6.589, 3.478], [7.592, 3.966, 10.46], [3.712, 4.931, 0.943], [11.158, 8.244, 6.552], [3.502, 5.935, 5.199], [10.485, 10.956, 1.897], [3.691, 2.339, 11.368], [9.736, 0.884, 4.816], [7.945, 6.544, 9.845], [3.862, 7.446, 0.3], [6.837, 10.846, 5.711], [2.161, 3.828, 6.055], [9.257, 8.594, 2.165], [2.518, 8.866, 6.213], [9.74, 3.144, 1.792], [5.324, 5.564, 10.315], [5.04, 9.26, 7.739], [4.815, 8.253, 4.614], [10.083, 9.335, 11.215]], "Si": [[4.755, 6.708, 4.478], [0.798, 3.643, 5.247], [10.436, 9.487, 1.403], [10.803, 1.019, 8.825], [2.718, 6.143, 8.527], [3.534, 4.643, 6.156], [5.774, 9.806, 9.13], [1.457, 8.455, 2.781], [2.863, 1.163, 0.738], [0.544, 5.674, 2.856], [8.008, 7.794, 8.798], [5.103, 1.103, 7.884], [11.025, 0.892, 5.727], [3.947, 5.974, 11.09], [5.512, 0.15, 5.164], [7.466, 5.548, 4.693], [10.551, 9.339, 9.709], [4.073, 10.322, 2.613], [4.986, 4.83, 2.001]]}}, "structure_relaxed_by_dft": {"cubic_cell_side_angstrom": 11.321, "positions_angstrom": {"Ca": [[7.999, 1.463, 6.304], [6.584, 8.557, 5.764], [1.665, 3.627, 11.24], [5.323, 3.173, 9.933], [10.863, 1.5, 2.606]], "Ge": [[9.992, 4.456, 0.836], [6.948, 5.778, 11.106], [3.256, 9.053, 7.709], [11.236, 7.258, 7.954], [0.845, 9.188, 5.673], [9.027, 6.891, 2.395], [2.454, 0.576, 9.311], [5.62, 3.147, 4.3], [5.228, 8.435, 0.491], [9.599, 4.881, 6.857], [8.975, 3.47, 9.54]], "O": [[6.608, 7.388, 0.621], [7.546, 7.371, 7.26], [2.82, 9.258, 2.65], [10.899, 4.088, 6.048], [1.467, 1.891, 1.309], [9.504, 8.382, 8.701], [3.292, 7.573, 8.641], [0.629, 8.864, 4.004], [1.72, 6.754, 2.845], [2.5, 0.024, 10.945], [6.275, 4.721, 1.146], [8.763, 3.633, 7.773], [4.727, 3.586, 5.72], [10.061, 5.966, 8.108], [0.523, 8.332, 9.245], [4.705, 3.36, 2.834], [0.523, 10.876, 5.9], [0.929, 4.357, 3.756], [10.694, 10.765, 9.046], [0.498, 8.569, 1.458], [10.427, 6.196, 3.211], [10.484, 1.329, 7.209], [5.265, 9.553, 1.81], [6.199, 1.549, 4.586], [0.355, 5.054, 1.256], [6.161, 2.289, 7.857], [4.918, 9.403, 10.379], [8.834, 5.851, 0.93], [3.697, 1.66, 8.647], [0.949, 1.555, 9.183], [2.434, 10.46, 8.323], [7.2, 9.123, 9.213], [2.628, 5.531, 10.028], [5.71, 0.026, 8.869], [6.034, 6.092, 5.3], [3.624, 0.355, 1.927], [9.542, 1.779, 9.58], [4.62, 10.784, 4.067], [4.533, 0.572, 6.428], [1.283, 6.127, 7.733], [4.815, 6.003, 2.977], [8.7, 5.537, 5.567], [0.613, 1.983, 4.92], [10.343, 4.218, 10.418], [7.147, 3.997, 4.191], [3.673, 5.023, 7.708], [7.692, 6.623, 3.464], [7.522, 3.957, 10.38], [3.618, 4.879, 0.948], [11.018, 8.125, 6.447], [3.445, 5.88, 5.213], [10.506, 10.892, 1.865], [3.633, 2.336, 11.28], [9.618, 0.896, 4.828], [7.868, 6.527, 9.784], [3.779, 7.418, 0.376], [6.817, 10.785, 5.798], [2.161, 3.728, 6.029], [9.227, 8.567, 2.137], [2.466, 8.774, 6.191], [9.619, 3.121, 1.767], [5.239, 5.586, 10.266], [5.013, 9.218, 7.657], [4.75, 8.196, 4.568], [10.025, 9.272, 11.105]], "Si": [[4.684, 6.648, 4.465], [0.819, 3.582, 5.18], [10.413, 9.428, 1.36], [10.758, 1.03, 8.793], [2.701, 6.091, 8.464], [3.522, 4.568, 6.145], [5.749, 9.753, 9.05], [1.484, 8.381, 2.718], [2.826, 1.183, 0.787], [0.565, 5.618, 2.798], [7.964, 7.745, 8.715], [5.062, 1.141, 7.854], [10.947, 0.88, 5.682], [3.851, 5.956, 11.051], [5.516, 0.162, 5.184], [7.402, 5.539, 4.646], [10.53, 9.264, 9.613], [4.069, 10.288, 2.632], [4.898, 4.743, 1.987]]}}, "run_times": ["melt and quench on the learned potential PET-MAD-S 1.6 (with VASP's single points, to correct its pressure), 6 runs (97 to 100 atoms): 8,166 to 10,441 s each on 4 vCPUs (AMD EPYC).", "r²SCAN+rVV10 relaxation in VASP, 6 runs (97 to 100 atoms): 535 to 1,759 s each on 16 vCPUs (AMD EPYC, Intel Xeon).", "r²SCAN response to a field in VASP, 4 runs (97 to 100 atoms): 1,802 to 2,793 s each on 16 vCPUs (AMD EPYC).", "r²SCAN response to a field in VASP (again, by damped steps, as the Born charges had missed their sum rule), 2 runs (99 to 100 atoms): 3,306 to 3,796 s each on 16 vCPUs (AMD EPYC).", "r²SCAN+rVV10 force constants in VASP, 4 runs (97 to 100 atoms): 940 to 1,570 s each on 16 vCPUs (AMD EPYC).", "r²SCAN+rVV10 elastic constants in VASP, 6 runs (97 to 100 atoms): 1,872 to 2,689 s each on 16 vCPUs (AMD EPYC, Intel Xeon).", "HSE06 levels in VASP, 4 runs (97 to 100 atoms): 235 to 326 s each on 16 vCPUs (AMD EPYC, Intel Xeon).", "r²SCAN optical spectrum in VASP, 4 runs (97 to 100 atoms): 864 to 1,017 s each on 16 vCPUs (AMD EPYC)."]}